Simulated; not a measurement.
{"formula": "GdScCCl2", "space_group": "P3m1", "property": "band gap", "method": {"name": "HSE06, without phonons or spin–orbit coupling", "program": "dft", "known_error": "In our tests on 150 semiconductors to which it gave 1 to 4 eV, HSE06 missed the measured gap by 0.3 eV on average, and was up to about 1 eV too narrow in ionic ones."}, "notes": ["The least direct gap is taken within one spin.", "HSE06 with spin–orbit coupling isn't set up here for magnets.", "The remaining notes are on the crystal's structure and ground state.", "r²SCAN+rVV10 can choose the wrong magnetic order, or give one to a crystal that really has none."], "caution": "The crystal's structure or ground state is in some doubt; see the notes after the results.", "values": {"band_gap_eV": 1.36, "gap_type": "indirect", "valence_top_at": "Γ", "conduction_bottom_at": "M", "least_direct_gap_eV": 1.56, "least_direct_gap_at": "M", "band_gap_with_spin_orbit_eV": null}, "structure": {"cell": {"a": 3.587, "c": 9.064}, "sites": [["Gd", "1a", 0, 0, 0], ["Sc", "1b", "1/3", "2/3", 0.2874], ["C", "1c", "2/3", "1/3", 0.1521], ["Cl", "1a", 0, 0, 0.463], ["Cl", "1b", "1/3", "2/3", 0.7979]], "relaxed_in": "r²SCAN+rVV10", "starting_structure": "a calculated one from the Open Quantum Materials Database"}, "ground_state": {"method": "r²SCAN+rVV10", "program": "dft", "energy_above_hull_meV_per_atom": 46, "band_gap_eV": 0.85, "magnetic_order": "ferromagnetic", "kind_of_order_is_decided_in_this_method": false}, "notes_on_the_results": {"notes": ["Both edges belong to the majority spin.", "The remaining notes are on the crystal's structure and ground state.", "The magnetic order is undecided, since the lowest states are too close to rank with confidence.", "The gap depends on the order: in r²SCAN+rVV10 and on the same k-points, another state, with opposed spins and no net moment, has a gap that is 0.05 eV wider."]}, "run_times": {"this_property": ["HSE06 single point with band energies (5 atoms, 72 k-points, bands at 1 k-point, spin-polarised): 13 s on 16 vCPUs (Intel Xeon)."]}}